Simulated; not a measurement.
{"material": "amorphous Ge₃₁Se₅₇S₁₂", "nominal_atomic_percent": {"Ge": 31.0, "S": 12.0, "Se": 57.0}, "how_its_cells_were_made": "A learned potential (a NEP) cooled 6 melts of about 100 atoms (starting temperature 1200 K) at 0.7 K/ps, under 0.3 GPa, and another, PET-MAD, annealed them. VASP, in r²SCAN+rVV10 without spin, then relaxed each glass's atoms and volume at 0 K. The melts were cooled under a load, which was chosen to bring six trial glasses near their measured densities. So fast a quench leaves more disorder than a real glass has, and the composition may really crystallise or unmix.", "cells": 6, "density": {"method": "The volume that VASP's r²SCAN+rVV10 gave after the learned potential's quench.", "known_error": "It was about 4% under the measured density in 32 chalcogenide glasses and films.", "g_per_cm3": 3.89}, "thermal_conductivity": {"method": "Calculated by the harmonic theory of Allen and Feldman, in r²SCAN+rVV10 without spin, by our plane-wave PAW DFT code. That relaxed each cell's atoms again at its volume, to 0.003 eV/Å, and found its force constants by perturbation theory, at 300 eV and Γ. They were interpolated to 4×4×4 wavevectors, with the long-ranged forces of the Born charges. A mode's diffusivity sums its couplings to the others by the heat flux, and we gave that sum's delta function a Gaussian's standard deviation of 0.44 to 0.46 meV, which is four spacings of the lower half of the modes. The modes have Bose–Einstein statistics, and the structure is frozen at every temperature. Anharmonicity, the long free paths of sound waves, any electrons' heat and a film's interfaces are left out.", "known_error": "It usually reads low, and it failed its check on changes. For about 35 chalcogenide glasses and films at room temperature, it gave a median of about 0.75 of the measured value, and 0.6 to 1.15 for eight in ten. Most bulk selenides read about 0.7, as did Ge₂Sb₂Te₅, the best-measured film, while one laboratory's films and two Te-rich glasses mostly read high. It followed the changes among bulk Ge–Ga–Se glasses, but among like tellurides it did worse than assuming none. Other temperatures are unchecked, and many such glasses soften or crystallise below 600 K.", "numerical_tests": "In tests on about ten chalcogenide cells, another k-point moved the value at 300 K by up to 4%, and the recommended 500 eV by about 1% at most. Leaving out the Born charges' forces lowered it by 2 to 6%. VASP's force constants, with our own sum, gave 7% more in one cell. Twice the atoms moved GeSe₂'s by −1 ± 3%.", "at_300_k_w_per_m_k": 0.153, "its_standard_error_over_the_cells": 0.003, "by_cell_at_300_k_w_per_m_k": {"1": 0.15, "2": 0.158, "3": 0.159, "4": 0.146, "5": 0.16, "6": 0.146}, "thermal_diffusivity_at_300_k_mm2_per_s": 0.121, "by_temperature_w_per_m_k": {"100 K": 0.135, "150 K": 0.145, "200 K": 0.149, "250 K": 0.152, "300 K": 0.153, "400 K": 0.155, "500 K": 0.155, "600 K": 0.156}}, "minimum_thermal_conductivity": {"method": "Cahill and Pohl's formula, for comparison, with the speeds of sound from Voigt's averages of VASP's r²SCAN+rVV10 elastic constants. For those a learned potential proposed how the ions follow a strain.", "known_error": "It reads high. For about 35 chalcogenides, the value at 300 K was a median 1.3 times the measured one, and 1.1 to 2.1 for eight in ten. Such cells' Young's moduli average about 14% under the measured ones, so the speeds are probably a little low.", "longitudinal_and_transverse_speeds_km_per_s": [2.31, 1.27], "at_300_k_w_per_m_k": 0.27, "at_high_temperature_w_per_m_k": 0.28}, "thermodynamics": {"method": "Our harmonic sums over the same r²SCAN+rVV10 modes of our DFT code, at constant volume.", "known_error": "They weren't checked against measurements. They leave out anharmonicity, expansion, the glass transition and the configurational entropy.", "heat_capacity_j_per_g_k": {"100 K": 0.221, "150 K": 0.272, "200 K": 0.3, "250 K": 0.315, "300 K": 0.325, "400 K": 0.335, "500 K": 0.34, "600 K": 0.343}, "vibrational_entropy_at_300_k_j_per_k_and_mole_of_atoms": 38.0, "zero_point_energy_mev_per_atom": 31.3}, "vibrations": {"method": "Our sums over the same harmonic r²SCAN+rVV10 modes and Allen–Feldman diffusivities of our DFT code, with the cells pooled. A participation ratio is 1 where all atoms share a mode's energy equally.", "known_error": "They weren't checked against measurements. In four cells of various glasses, VASP's wavenumbers agreed within about 5 cm⁻¹ (root mean square). So small a cell describes the lowest band poorly, and overstates a localised mode's participation ratio.", "columns": ["per cent of the modes", "their mean diffusivity in mm²/s", "per cent of the conductivity at 300 K", "their mean participation ratio at Γ", "per cent of the infrared intensity at Γ, by the Born charges of every cell"], "by_wavenumber_per_cm": {"0 to 50": [13.7, 0.335, 40.7, 0.42, 0.4], "50 to 100": [23.9, 0.179, 37.5, 0.43, 2.7], "100 to 150": [15.3, 0.088, 11.7, 0.35, 4.1], "150 to 200": [7.5, 0.023, 1.5, 0.13, 4.5], "200 to 250": [10.5, 0.017, 1.4, 0.11, 18.9], "250 to 300": [15.0, 0.045, 5.2, 0.18, 33.6], "300 to 350": [7.8, 0.026, 1.5, 0.13, 15.5], "350 to 400": [4.9, 0.017, 0.6, 0.05, 17.7], "400 to 450": [1.6, 0.004, 0.0, 0.03, 2.7]}}, "dielectric_response": {"method": "Perturbation theory in r²SCAN+rVV10 by our DFT code, on one shifted k-point, with the ions' part from the harmonic modes at Γ. One soft mode can dominate that part in a cell, so these are medians over every cell.", "known_error": "These weren't checked against measurements, and defect levels in a quenched cell's gap can inflate them. In 99 chalcogenide cells the electronic constant was a median 6% above that of a method in VASP, and the static one 9%. In cell 5, the program warned that the k-points may be too few for this response.", "electronic_dielectric_constant": 5.92, "static_dielectric_constant": 7.99, "mean_born_charges_e": {"Ge": 2.38, "S": -1.48, "Se": -0.98}}, "run_times": ["r²SCAN+rVV10 relaxation, perturbation theory with a field and Allen–Feldman sums in our DFT code, 6 runs (100 atoms): 885 to 1,137 s each on 16 vCPUs (AMD EPYC)."]}